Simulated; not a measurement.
{"formula": "RbSrBO3", "space_group": "P6_3/mmc", "property": "Bader charges", "method": {"name": "r²SCAN, with Bader's analysis of the density", "program": "our DFT code", "known_error": "In our tests on over 100 crystals, our DFT code's and VASP's mean charges of an element differed by 0.01 e in the median, and by about 0.3 e at most, in perchlorates, where our DFT code's match a calculation with all the electrons."}, "notes": ["A Bader charge is not an oxidation state: in a salt it's usually smaller, and in an alloy it also counts how the atoms share the space.", "Our own script averages the atoms' charges, and gives any maximum of the density on a bond between two like atoms of a non-metal or metalloid to those atoms.", "The remaining notes are on the crystal's structure and ground state.", "The gap in r²SCAN is typically 20 to 30% too narrow, by our tests."], "structure": {"cell": {"a": 5.715, "c": 6.638}, "sites": [["Rb", "2c", "1/3", "2/3", 0.25], ["Sr", "2a", 0, 0, 0], ["B", "2d", "1/3", "2/3", 0.75], ["O", "6h", 0.8073, 0.6146, 0.25]], "relaxed_in": "r²SCAN", "starting_structure": "a calculated one from the Alexandria database"}, "values": {"mean_charges_e": {"Rb": 0.83, "Sr": 1.63, "B": 2.39, "O": -1.62}, "mean_basin_volumes_Å3": {"Rb": 23.8, "Sr": 16.9, "B": 1.7, "O": 17.2}}, "ground_state": {"method": "r²SCAN", "program": "our DFT code", "energy_above_hull_meV_per_atom": 22, "magnetic_order": "none"}, "run_times": {"this_property": ["Our DFT code, r²SCAN single point with Bader charges (12 atoms, 294 k-points): 21 s on 4 vCPUs (Intel Xeon)."]}}